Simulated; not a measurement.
{"material": "amorphous As₄₀Se₄₃Te₁₇", "nominal_atomic_percent": {"As": 40.0, "Se": 43.0, "Te": 17.0}, "how_its_cells_were_made": "A learned potential (a NEP) cooled 6 melts of about 100 atoms (starting temperature 1200 K) at 0.7 K/ps, under 0.3 GPa, and another, PET-MAD, annealed them. VASP, in r²SCAN+rVV10 without spin, then relaxed each glass's atoms and volume at 0 K. The melts were cooled under a load, which was chosen to bring six trial glasses near their measured densities. So fast a quench leaves more disorder than a real glass has, and the composition may really crystallise or unmix.", "cell": "Number 6 of 6. One cell's values scatter about the glass's.", "atoms_in_the_cell": {"As": 40, "Se": 43, "Te": 17}, "structure": {"method": "A learned potential's quench, last relaxed in r²SCAN+rVV10 by our DFT code.", "cubic_cell_side_angstrom": 14.529, "positions_angstrom": {"As": [[7.05, 13.57, 7.61], [10.24, 6.29, 7.83], [4.6, 3.87, 0.16], [12.02, 12.28, 11.42], [1.85, 7.27, 4.97], [8.96, 8.16, 10.66], [9.99, 3.26, 4.16], [12.58, 11.41, 5.09], [4.81, 9.5, 5.3], [13.36, 11.34, 9.49], [0.38, 13.42, 13.16], [7.29, 5.78, 13.53], [5.82, 9.27, 0.24], [7.87, 9.91, 3.22], [10.19, 7.03, 4.34], [9.88, 10.87, 2.08], [13.12, 7.81, 12.79], [12.51, 6.23, 4.89], [0.3, 7.72, 2.98], [7.05, 7.96, 1.95], [0.59, 13.86, 6.48], [4.09, 0.71, 2.01], [7.1, 5.15, 10.23], [3.35, 10.01, 9.96], [7.39, 0.24, 0.43], [2.07, 13.54, 4.41], [0.22, 11.73, 1.68], [0.9, 7.65, 13.75], [4.91, 4.3, 7.32], [1.65, 10.36, 11.72], [6.33, 11.79, 2.48], [8.15, 14.13, 11.47], [11.69, 10.05, 8.14], [6.55, 1.82, 9.09], [10.91, 1.71, 10.08], [3.47, 12.57, 7.64], [3.43, 1.97, 5.24], [0.17, 5.42, 0.16], [5.26, 7.7, 11.77], [14.07, 2.8, 9.79]], "Se": [[7.02, 3.99, 0.6], [5.61, 9.94, 7.51], [13.55, 9.7, 6.4], [7.09, 12.35, 0.27], [13.06, 0.6, 9.72], [6.49, 0.89, 2.54], [5.25, 10.1, 11.44], [12.56, 5.9, 7.25], [9.76, 8.22, 6.35], [13.99, 6.03, 11.53], [8.87, 5.01, 11.87], [4.31, 7.55, 14.04], [1.0, 5.47, 2.4], [5.41, 7.17, 5.25], [11.6, 9.83, 3.43], [3.38, 2.81, 2.97], [4.73, 4.17, 12.3], [3.8, 6.81, 3.59], [10.37, 10.7, 12.14], [13.35, 11.57, 13.29], [4.43, 2.91, 9.24], [4.16, 1.51, 14.28], [2.55, 9.24, 6.16], [1.58, 12.69, 11.18], [5.31, 13.1, 9.16], [6.58, 1.45, 11.45], [12.04, 3.7, 10.86], [4.24, 13.04, 5.35], [4.45, 10.45, 1.82], [10.96, 12.0, 6.87], [8.89, 14.02, 9.14], [8.08, 3.69, 8.61], [1.95, 12.56, 0.24], [5.73, 2.58, 5.82], [2.27, 0.1, 8.0], [14.36, 9.36, 10.38], [1.34, 11.33, 3.77], [12.27, 4.09, 3.92], [8.85, 5.14, 5.07], [11.08, 7.36, 9.83], [7.45, 7.26, 9.04], [1.49, 8.87, 1.22], [10.17, 0.73, 12.2]], "Te": [[8.96, 7.43, 0.24], [2.41, 4.09, 6.42], [9.12, 10.7, 9.8], [9.5, 13.12, 3.41], [10.06, 1.82, 6.39], [14.5, 1.75, 1.51], [12.97, 2.56, 13.85], [2.19, 4.77, 12.04], [1.18, 2.16, 11.78], [7.86, 11.04, 6.88], [9.88, 0.26, 1.27], [13.29, 13.94, 2.19], [11.98, 0.45, 4.91], [3.2, 7.38, 10.14], [10.85, 4.05, 0.25], [12.31, 6.45, 0.65], [14.3, 1.72, 5.78]]}}, "density": {"method": "The volume that VASP's r²SCAN+rVV10 gave after the learned potential's quench.", "known_error": "It was about 4% under the measured density in 32 chalcogenide glasses and films.", "g_per_cm3": 4.64}, "thermal_conductivity": {"method": "Calculated by the harmonic theory of Allen and Feldman, in r²SCAN+rVV10 without spin, by our plane-wave PAW DFT code. That relaxed the cell's atoms again at its volume, to 0.003 eV/Å, and found its force constants by perturbation theory, at 300 eV and Γ. They were interpolated to 4×4×4 wavevectors, with the long-ranged forces of the Born charges. A mode's diffusivity sums its couplings to the others by the heat flux, and we gave that sum's delta function a Gaussian's standard deviation of 0.37 meV, which is four spacings of the lower half of the modes. The modes have Bose–Einstein statistics, and the structure is frozen at every temperature. Anharmonicity, the long free paths of sound waves, any electrons' heat and a film's interfaces are left out.", "known_error": "It usually reads low, and it failed its check on changes. For about 35 chalcogenide glasses and films at room temperature, it gave a median of about 0.75 of the measured value, and 0.6 to 1.15 for eight in ten. Most bulk selenides read about 0.7, as did Ge₂Sb₂Te₅, the best-measured film, while one laboratory's films and two Te-rich glasses mostly read high. It followed the changes among bulk Ge–Ga–Se glasses, but among like tellurides it did worse than assuming none. Other temperatures are unchecked, and many such glasses soften or crystallise below 600 K.", "at_300_k_w_per_m_k": 0.129, "along_x_y_and_z_at_300_k_w_per_m_k": [0.124, 0.127, 0.136], "by_temperature_w_per_m_k": {"100 K": 0.118, "150 K": 0.124, "200 K": 0.127, "250 K": 0.128, "300 K": 0.129, "400 K": 0.13, "500 K": 0.13, "600 K": 0.13}}, "dielectric_response": {"method": "Perturbation theory in r²SCAN+rVV10 by our DFT code, on one shifted k-point, with the ions' part from the harmonic modes at Γ. One soft mode can dominate that part in a cell.", "known_error": "These weren't checked against measurements, and defect levels in a quenched cell's gap can inflate them. In 99 chalcogenide cells the electronic constant was a median 6% above that of a method in VASP, and the static one 9%. In this cell, the program warned that the k-points may be too few for this response.", "electronic_dielectric_constant": 9.67, "static_dielectric_constant": 14.2, "mean_born_charges_e": {"As": 1.42, "Se": -1.27, "Te": -0.13}}, "run_times": ["r²SCAN+rVV10 relaxation, perturbation theory with a field and Allen–Feldman sums in our DFT code (100 atoms): 1,157 s on 16 vCPUs (AMD EPYC)."]}